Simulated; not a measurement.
{"material": "AlN with Ca on 25% of the cation sites and Ta on 12.5% of the cation sites, stress-free", "series": ["AlN with 12 X on cation sites and 6 Ta on cation sites, in a cell of 48 formula units, stress-free: the element X changes", "AlN with 12 Ca on cation sites and 6 X on cation sites, in a cell of 48 formula units, stress-free: the element X changes", "AlN with 2n Ca on cation sites and n Ta on cation sites, in a cell of 48 formula units, stress-free: the number n changes"], "method": "Plane-wave PAW DFT in our DFT code, with static nuclei, in a neutral periodic cell of 48 formula units, Al30Ca12Ta6N48. Structures were searched with the learned potential PET-MAD, which also proposed the steps, and relaxed on r²SCAN+rVV10's forces at the k-point (¼, ¼, ¼). Values in r²SCAN, PBEsol and LDA are each relaxed again in that functional, on its own lattice, and HSE06's are single points on the r²SCAN+rVV10 structures. Energies, gaps and charges are taken on four k-points that include Γ, after a search for lower electronic states, which also tries spin in the main method, and in the others if the gap is narrow. A gap is between the last filled and the first empty level there, a defect's included. The smooth cutoff is centred at 570 eV, or 510 eV in HSE06. The cell's size and c/a are free, and it keeps its hexagonal or cubic shape. The cations are in one fixed quasi-random arrangement. Coordinations are Hoppe's effective ones, with their weighted bond lengths. The layered structure is the wurtzite's own cell, relaxed with each column's mean buckling held at zero, so it needn't be a minimum. Rock salt and zinc blende have a quasi-random arrangement of their own. Two cells' levels are lined up by the mean electrostatic potential at their N atoms. There is no vibrational, surface or interface energy.", "known_errors": ["The checks against measurements give mean differences, for r²SCAN+rVV10 unless another method is named. Our marks were set beforehand. A value's is in brackets, and changes between compositions or stresses have to be within 50% of their size, with 80% going the right way.", "The lattice constant a, against AlScN and GaScN films: 0.8% off on 13 values (mark 1%); the changes are 31% off; 9 of 9 go the right way. This met our marks.", "The ratio c/a, against AlScN, AlBN, GaScN and ZnMgO films: 0.9% off on 20 values (mark 1.5%); the changes are 33% off; 12 of 12 go the right way. This met our marks.", "The HSE06 gap, against AlScN, AlBN, AlYN and ZnMgO films: 12% off on 13 values (mark 10%); the changes are 39% off; 7 of 8 go the right way. This missed our marks.", "The dopant's share past which rock salt is lower than wurtzite, against where it first appears in films: 33% off on 4 values (mark 25%). This missed our marks. It's 49% against 35 to 40% in AlScN, 37% against 58% in ZnMgO, and 19% against 30% in AlCrN.", "Other dopants weren't checked, nor the effects of vacancies or strain.", "VASP's r²SCAN+rVV10 differs by 1% on 7 energies (of 339 meV per formula unit on average).", "In undoped crystals, on 33 energies (of 350 meV per formula unit on average), the differences from the RPA are 3% for r²SCAN+rVV10, 5% for r²SCAN, 9% for PBEsol, 6% for LDA and 4% for HSE06.", "A doped cell's stress-free phases are searched twice, the second time harder. So a lower form may remain.", "Another quasi-random arrangement of the dopants changed 36 energies between phases by 5% on average, and 27 meV per formula unit at most."], "doubts": ["Some of these results are doubtful; see the notes after them."], "energy_over_the_wurtzite_phase_meV_per_formula_unit": {"layered hexagonal (held flat)": {"r²SCAN+rVV10": 157.5, "r²SCAN": 167.8, "PBEsol": 115.5, "LDA": 106.2, "HSE06": 159.1, "methods_agree_on_the_sign": "yes"}, "rock salt": {"r²SCAN+rVV10": 179.1, "PBEsol": 124.8, "LDA": 107.4, "HSE06": 193.2, "methods_agree_on_the_sign": "yes among these, but there is no value in r²SCAN"}, "zinc blende": {"r²SCAN+rVV10": 52.9, "r²SCAN": 53.0, "PBEsol": 53.8, "LDA": 58.2, "HSE06": 56.8, "methods_agree_on_the_sign": "yes"}}, "lowest_of_these": {"r²SCAN+rVV10": "wurtzite", "r²SCAN": "wurtzite", "PBEsol": "wurtzite", "LDA": "wurtzite", "HSE06": "wurtzite"}, "changes": {"from": "AlN, stress-free", "the layered hexagonal (held flat) phase's energy over the wurtzite phase's, in meV per formula unit": {"r²SCAN+rVV10": -59.9, "r²SCAN": -59.6, "PBEsol": -69.2, "LDA": -75.0, "HSE06": -56.8, "methods_agree_on_the_sign": "yes"}, "the rock salt phase's energy over the wurtzite phase's, in meV per formula unit": {"r²SCAN+rVV10": -121.8, "PBEsol": -83.9, "LDA": -86.6, "HSE06": -97.2, "methods_agree_on_the_sign": "yes among these, but there is no value in r²SCAN"}, "the zinc blende phase's energy over the wurtzite phase's, in meV per formula unit": {"r²SCAN+rVV10": 5.0, "r²SCAN": 4.7, "PBEsol": 9.3, "LDA": 13.1, "HSE06": 4.5, "methods_agree_on_the_sign": "yes"}, "the wurtzite phase's gap, in eV": {"r²SCAN+rVV10": -2.84, "r²SCAN": -2.84, "PBEsol": -2.36, "LDA": -2.7, "HSE06": -2.75, "methods_agree_on_the_sign": "yes"}, "the wurtzite phase's last filled and first empty levels, in eV": {"HSE06": [1.2, -1.55]}}, "phases": {"wurtzite": {"search": "PET-MAD relaxed 51 starts, of which 51 kept this phase, and r²SCAN+rVV10 refined 2.", "r²SCAN+rVV10": {"a_A": 3.316, "c_A": 5.171, "c_over_a": 1.56, "mean_u": 0.3917, "least_and_most_buckling_of_a_column_A": [-0.07, 0.79], "volume_per_cation_site_A3": 24.62, "by_element": {"Al": {"coordination": 3.8, "bond_A": 1.908, "bader_charge_e": 2.48}, "Ta": {"coordination": 4.0, "bond_A": 1.965, "bader_charge_e": 2.49}, "Ca": {"coordination": 3.9, "bond_A": 2.27, "bader_charge_e": 1.43}, "N": {"coordination": 3.3, "bond_A": 1.94, "bader_charge_e": -2.22}}}, "r²SCAN": {"a_A": 3.318, "c_A": 5.205}, "PBEsol": {"a_A": 3.321, "c_A": 5.157}, "LDA": {"a_A": 3.297, "c_A": 5.083}, "gap_eV": {"r²SCAN+rVV10": 2.05, "r²SCAN": 2.06, "PBEsol": 1.75, "LDA": 1.72, "HSE06": 2.88}}, "layered hexagonal (held flat)": {"r²SCAN+rVV10": {"a_A": 3.54, "c_A": 4.338, "c_over_a": 1.225, "mean_u": 0.5, "least_and_most_buckling_of_a_column_A": [0.0, 0.0], "volume_per_cation_site_A3": 23.54, "by_element": {"Al": {"coordination": 4.3, "bond_A": 1.977, "bader_charge_e": 2.49}, "Ta": {"coordination": 4.5, "bond_A": 2.015, "bader_charge_e": 2.52}, "Ca": {"coordination": 4.8, "bond_A": 2.265, "bader_charge_e": 1.4}, "N": {"coordination": 4.0, "bond_A": 2.018, "bader_charge_e": -2.22}}}, "r²SCAN": {"a_A": 3.549, "c_A": 4.341}, "PBEsol": {"a_A": 3.544, "c_A": 4.327}, "LDA": {"a_A": 3.512, "c_A": 4.291}, "gap_eV": {"r²SCAN+rVV10": 1.27, "r²SCAN": 1.31, "PBEsol": 0.98, "LDA": 0.9, "HSE06": 1.96}, "last_filled_and_first_empty_levels'_shifts_from_the_wurtzite_phase_eV": {"HSE06": [0.06, -0.87]}}, "rock salt": {"search": "PET-MAD relaxed 51 starts, of which 51 kept this phase, and r²SCAN+rVV10 refined 3.", "r²SCAN+rVV10": {"a_A": 4.405, "volume_per_cation_site_A3": 21.37, "by_element": {"Al": {"coordination": 4.6, "bond_A": 1.986, "bader_charge_e": 2.49}, "Ta": {"coordination": 5.1, "bond_A": 2.063, "bader_charge_e": 2.58}, "Ca": {"coordination": 5.5, "bond_A": 2.378, "bader_charge_e": 1.42}, "N": {"coordination": 4.0, "bond_A": 2.024, "bader_charge_e": -2.24}}}, "PBEsol": {"a_A": 4.379}, "LDA": {"a_A": 4.328}, "gap_eV": {"r²SCAN+rVV10": 1.87, "PBEsol": 1.41, "LDA": 1.29, "HSE06": 2.69}, "last_filled_and_first_empty_levels'_shifts_from_the_wurtzite_phase_eV": {"HSE06": [0.12, -0.07]}}, "zinc blende": {"search": "PET-MAD relaxed 51 starts, of which 51 kept this phase, and r²SCAN+rVV10 refined 2.", "r²SCAN+rVV10": {"a_A": 4.622, "volume_per_cation_site_A3": 24.69, "by_element": {"Al": {"coordination": 3.8, "bond_A": 1.905, "bader_charge_e": 2.48}, "Ta": {"coordination": 3.9, "bond_A": 1.955, "bader_charge_e": 2.45}, "Ca": {"coordination": 3.9, "bond_A": 2.305, "bader_charge_e": 1.44}, "N": {"coordination": 3.2, "bond_A": 1.929, "bader_charge_e": -2.21}}}, "r²SCAN": {"a_A": 4.632}, "PBEsol": {"a_A": 4.625}, "LDA": {"a_A": 4.577}, "gap_eV": {"r²SCAN+rVV10": 1.9, "r²SCAN": 1.92, "PBEsol": 1.57, "LDA": 1.58, "HSE06": 2.62}, "last_filled_and_first_empty_levels'_shifts_from_the_wurtzite_phase_eV": {"HSE06": [-0.1, -0.36]}}}, "r²SCAN+rVV10_structure_of_the_wurtzite_phase": {"cell_A": [[9.947, 0.0, 0.0], [0.0, 11.486, 0.0], [0.0, 0.0, 10.343]], "fractional_positions": {"Al": "0.0054 0.0098 0.9811; 0.1679 0.2468 0.9897; 0.9894 0.0028 0.5102; 0.1542 0.2556 0.4992; 0.9940 0.1688 0.7508; 0.1550 0.4119 0.7600; 0.9932 0.6803 0.2690; 0.1681 0.9308 0.2617; 0.9851 0.4754 0.5137; 0.9780 0.6485 0.7031; 0.1690 0.9351 0.7571; 0.3416 0.1716 0.2717; 0.5137 0.4138 0.2643; 0.5138 0.2522 0.4922; 0.3421 0.4970 0.0079; 0.5056 0.7379 0.9369; 0.5122 0.9271 0.2819; 0.5097 0.9137 0.7616; 0.8303 0.2448 0.9857; 0.6676 0.1591 0.2682; 0.6740 0.0003 0.5119; 0.8292 0.2496 0.5072; 0.6772 0.1564 0.7487; 0.8204 0.4061 0.7525; 0.6585 0.4996 0.9975; 0.8294 0.9235 0.2717; 0.6846 0.4918 0.5060; 0.8290 0.7562 0.5075; 0.6731 0.6591 0.7586; 0.8428 0.9180 0.7520", "Ta": "0.0016 0.1570 0.2451; 0.1637 0.7603 0.4806; 0.3352 0.1702 0.7356; 0.3377 0.6734 0.2374; 0.2777 0.6674 0.7830; 0.6747 0.6707 0.2524", "Ca": "0.1539 0.4197 0.2217; 0.9978 0.5095 0.9598; 0.1396 0.7695 0.0195; 0.3488 0.0080 0.0093; 0.5132 0.2551 0.0043; 0.3351 0.0047 0.4932; 0.4961 0.4272 0.7414; 0.3197 0.4797 0.4856; 0.5044 0.7379 0.5209; 0.6855 0.9897 0.0057; 0.8425 0.4194 0.2358; 0.8588 0.7367 0.9889", "N": "0.9991 0.9934 0.1916; 0.1727 0.2173 0.1777; 0.9953 0.1603 0.4388; 0.1220 0.4009 0.4377; 0.0048 0.0089 0.6898; 0.1551 0.2532 0.6876; 0.0022 0.1754 0.9377; 0.1876 0.4055 0.9501; 0.9956 0.5570 0.1672; 0.1616 0.7651 0.2415; 0.9930 0.6627 0.4760; 0.1312 0.9217 0.4366; 0.9864 0.4816 0.7012; 0.2048 0.7929 0.6566; 0.0862 0.6697 0.8429; 0.1602 0.9405 0.9323; 0.3396 0.0038 0.2451; 0.5079 0.2483 0.2306; 0.3285 0.2055 0.4523; 0.5325 0.4127 0.4477; 0.3438 0.0027 0.7181; 0.5112 0.2282 0.6805; 0.3211 0.1862 0.9140; 0.4979 0.4392 0.9554; 0.3581 0.5071 0.2058; 0.5063 0.7610 0.2281; 0.3190 0.6694 0.4228; 0.5282 0.9192 0.4580; 0.2863 0.5187 0.7055; 0.4920 0.7340 0.7426; 0.3375 0.6626 0.9763; 0.5083 0.8938 0.9371; 0.6709 0.0009 0.2281; 0.8354 0.2213 0.1804; 0.6769 0.1638 0.4527; 0.8312 0.4052 0.4580; 0.6760 0.9926 0.6978; 0.8353 0.2446 0.6900; 0.6890 0.1661 0.9220; 0.8047 0.4035 0.9406; 0.6507 0.5140 0.1885; 0.8374 0.7660 0.2209; 0.6980 0.6511 0.4355; 0.8371 0.9175 0.4567; 0.6930 0.5127 0.6850; 0.8269 0.7506 0.6922; 0.6664 0.6535 0.9409; 0.8728 0.9153 0.9255"}}, "notes_on_the_results": {"doubts": ["In r²SCAN, the rock salt phase distorted past our own limit of 0.40 Å rms. It ended 0.41 Å rms from that lattice's sites."]}, "run_times": ["one phase's search with PET-MAD, and its r²SCAN+rVV10 relaxations in our DFT code, 6 runs (96 atoms): 152 to 361 s each on 8 vCPUs (AMD EPYC, Intel Xeon).", "one route's r²SCAN+rVV10 relaxations and elastic bands in our DFT code, with starts and steps from PET-MAD (96 atoms): 1,442 s on 8 vCPUs (Intel Xeon).", "r²SCAN+rVV10 single points in our DFT code, with a search for lower electronic states and Bader charges (96 atoms): 771 s on 8 vCPUs (AMD EPYC).", "the phases, bands and saddle relaxed again in r²SCAN, in our DFT code, with steps from PET-MAD (96 atoms): 1,233 s on 8 vCPUs (Intel Xeon).", "r²SCAN single points in our DFT code, with a search for lower electronic states (96 atoms): 450 s on 8 vCPUs (Intel Xeon).", "the phases, bands and saddle relaxed again in PBEsol, in our DFT code, with steps from PET-MAD (96 atoms): 1,066 s on 8 vCPUs (Intel Xeon).", "PBEsol single points in our DFT code, with a search for lower electronic states (96 atoms): 124 s on 8 vCPUs (Intel Xeon).", "the phases, bands and saddle relaxed again in LDA, in our DFT code, with steps from PET-MAD (96 atoms): 773 s on 8 vCPUs (AMD EPYC).", "LDA single points in our DFT code, with a search for lower electronic states (96 atoms): 112 s on 8 vCPUs (AMD EPYC).", "HSE06 single points in our DFT code, with a search for lower electronic states (96 atoms): 2,893 s on 16 vCPUs (Intel Xeon)."]}